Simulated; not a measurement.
{"formula": "Yb7Ni4Sn13", "space_group": "P4/m", "property": "orbital make-up of the electronic states", "method": {"name": "r²SCAN, with Löwdin's projections of the states", "program": "our DFT code", "known_error": "In our tests on 61 crystals, our DFT code and VASP agreed within 0.05 eV on a centre and 1 point on a share nine times in ten, but another choice of orbitals often changes a share by 10 to 60% of itself, and typically moves a centre by 0.1 eV, or by 0.3 for an early metal's d and 0.7 for a metal's p."}, "notes": ["Our DFT code projects the states on free atoms' orbitals, made orthogonal by Löwdin's method, and our own script averages over energy, so counts and shares are approximate.", "A shell's centre is the mean energy of the middle 80% of its filled states, over all its element's atoms, and its marks are the means around their 10% and 90% points. Its count includes its share of the bonds, so a formally empty shell has one too.", "Energies are from the Fermi level, and states are counted down to −12 eV, or −17 for Yb 5d, Sn 5s and Sn 5p. A shell may have gaps between its marks, so its centre is a mean and needn't be a level. Weight in a distant band can pull a mark far out, and the centre too.", "Densities of states are of both spins, and are converged to about 5%, except beside narrow peaks and in dips. Those at the Fermi level are averaged over about 0.1 eV, so beside a steep edge they take in its tail.", "The rest of the states lies in shells that aren't named, such as most elements' outer s, or in no orbital, as between the atoms. Most metals' empty p shells aren't projected on, so their neighbours' counts and shares take in part of that weight.", "The d shell of Yb is wide enough to take in part of the neighbours' states, so its weight in the filled states and at the Fermi level can be too high.", "These states are calculated without spin–orbit coupling, which would split Sn 5p and Yb 4f.", "The remaining notes are on the crystal's structure and ground state.", "r²SCAN binds trivalent Yb too weakly, by about 0.6 eV for each Yb atom beyond its usual error, and divalent YbCl₂ by 0.4, in our tests against measurement. It also puts Yb's filled 4f levels too high, which narrows the gap of a compound of divalent Yb or closes it."], "values": {"filled_shells": {"Yb 5d": {"electrons_per_atom": 1.9, "centre_eV": -3.54, "lower_mark_eV": -8.6, "upper_mark_eV": -0.5}, "Yb 4f": {"electrons_per_atom": 13.8, "centre_eV": -0.3, "lower_mark_eV": -0.5, "upper_mark_eV": -0.2}, "Ni 3d": {"electrons_per_atom": 8.9, "centre_eV": -2.08, "lower_mark_eV": -3.2, "upper_mark_eV": -1.0}, "Sn 5s": {"electrons_per_atom": 1.3, "centre_eV": -7.54, "lower_mark_eV": -9.8, "upper_mark_eV": -3.3}, "Sn 5p": {"electrons_per_atom": 2.7, "centre_eV": -2.87, "lower_mark_eV": -6.6, "upper_mark_eV": -0.7}}, "states_at_the_fermi_level_per_eV_per_atom": 0.71, "mean_states_per_eV_per_atom_in_ranges_from_the_fermi_level": {"−1.5 to 0 eV": 3.26, "−0.3 to 0 eV": null, "0 to 0.3 eV": 0.41, "0 to 1.5 eV": 0.4}, "shares_at_the_fermi_level_percent": {"Yb 4f": 48, "Sn 5p": 22, "Yb 5d": 15, "Ni 3d": 10, "Sn 5s": 3, "the rest": 2}, "states_at_the_fermi_level_per_eV_per_atom_of_its_element": {"Yb 5d": 0.36, "Yb 4f": 1.17, "Ni 3d": 0.42, "Sn 5s": 0.041, "Sn 5p": 0.29}}, "structure": {"cell": {"a": 11.143, "c": 4.496}, "sites": [["Yb", "1a", 0, 0, 0], ["Yb", "2f", 0, 0.5, 0.5], ["Yb", "4k", 0.3276, 0.3396, 0.5], ["Ni", "4j", 0.1216, 0.7254, 0], ["Sn", "1c", 0.5, 0.5, 0], ["Sn", "4j", 0.1095, 0.2864, 0], ["Sn", "4j", 0.2151, 0.5204, 0], ["Sn", "4k", 0.0773, 0.8095, 0.5]], "relaxed_in": "r²SCAN", "starting_structure": "a calculated one from the Materials Project"}, "ground_state": {"method": "r²SCAN", "program": "our DFT code", "energy_above_hull_meV_per_atom": 0, "magnetic_order": "none"}, "notes_on_the_results": {"notes": ["No value is given for the mean density of states from −0.3 to 0 eV, since the k-mesh may be too coarse for it.", "Within 1.5 eV of the Fermi level the density of states, per eV and atom and averaged over about 0.1 eV, is highest (16.83) at −0.30 eV. It stays above half of that from −0.38 to −0.18 eV. Within 1.5 eV of the Fermi level it is lowest (0.27) at +0.80 eV."]}, "run_times": {"this_property": ["Our DFT code, r²SCAN single point with density of states (24 atoms, 128 k-points, 540-point k-mesh for the density of states): 4.5 min on 16 vCPUs (Intel Xeon)."]}}